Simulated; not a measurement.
{"material": "amorphous TaYO₄ on 4H-SiC", "family": "amorphous insulators on GaN and silicon carbide", "design": {"channel": "4H-SiC", "host": "Y", "guest": "Ta", "share": 0.5, "nitrogen": 0}, "what": "one periodic stack of amorphous TaYO₄ and 4H-SiC(0001), with two interfaces", "formula": "Ta15Y15C120H24O72Si120", "method": "Quenched from the melt with the learned potential PET-MAD, and partly relaxed in r²SCAN with the channel's inner planes held. The barriers use this stack's line-up, HSE06 edges for the channel, and dielectric-dependent PBE0 edges for the vibrating glass. The channel is two mirrored halves, whose backs are capped with hydrogen and face each other across a gap.", "check_against_measurements": {"summary": "Barriers for holes were compared with 18 photoemission values from three groups, mostly of simple oxides on GaN. A change of insulator within one group's values was 0.63 eV off, against 1.03 eV for predicting no change, but among the metal oxides alone it was hardly better than predicting no change. Barriers for electrons failed the same check (1.6 eV off, no better than no change), and oxynitrides, the interface's own dipole and the other properties are unchecked.", "properties": {"barrier for holes": {"bar": "missed, with an error in a change of 0.63 eV, where 0.5 was allowed and predicting no change gives 1.03", "least_change_taken_as_resolved": "0.65 eV"}}, "failed": {"barrier for electrons": "an error in a change of 1.63 eV, against a bar of 0.50 and 1.60 for predicting no change"}}, "known_limit": "Against 12 measured cases on GaN and SiC, ten of this method's conduction edges were within about 0.8 eV, as often high as low. MgO's was about 3 eV too low, and that of an oxide of Al and Ti 1.5 eV too high. So a change in the barrier for electrons between insulators was no better than predicting none.", "caveats": ["By our own rule, a cell is partly crystallised if its cations' strongest Bragg peak is over half a perfect crystal's. Glassy ones have 0.15 to 0.4 of it, and some lie between.", "The hybrid's gaps of these glasses can miss those of real films by about 2 eV either way. Silica's is 9.9 eV against a measured 8.9 (Afanas'ev and Stesmans, 2000), and MgO's barriers on GaN are 2.3 eV for holes and 0.1 for electrons, against a measured 1.2 and 2.8 (Supardan and colleagues, 2019)."], "quench_ps": 13.8, "partly_crystallised": false, "strongest_bragg_peak_of_the_cations": 0.405, "barriers_ev": {"electrons": 0.127, "holes": 2.667}, "r2scan_gap_at_one_k_point_ev": 2.307, "largest_force_left_ev_angstrom": 0.091, "structure_from_learned_potential": {"lattice_angstrom": [[9.228, 5.328, 0.0], [-9.228, 5.328, 0.0], [0.0, 0.0, 44.57]], "sites_fractional": [["Si", 0.0013, 0.5039, 0.6166], ["Si", 0.1645, 0.8338, 0.6148], ["Si", 0.0046, 0.0022, 0.6156], ["Si", 0.1691, 0.3316, 0.6163], ["Si", 0.3369, 0.6691, 0.6152], ["Si", 0.3373, 0.1716, 0.6143], ["Si", 0.5027, 0.5044, 0.6134], ["Si", 0.67, 0.8384, 0.6139], ["Si", 0.5035, 0.0069, 0.6161], ["Si", 0.6727, 0.3432, 0.6162], ["Si", 0.8347, 0.6742, 0.6142], ["Si", 0.8348, 0.1681, 0.6152], ["C", 0.1692, 0.6672, 0.6015], ["C", 0.3354, 0.0022, 0.6013], ["C", 0.1696, 0.1693, 0.6005], ["C", 0.3335, 0.5012, 0.6012], ["C", 0.5018, 0.838, 0.6015], ["C", 0.5048, 0.3386, 0.6008], ["C", 0.6672, 0.6714, 0.5999], ["C", 0.8364, 0.0027, 0.601], ["C", 0.6693, 0.1725, 0.6017], ["C", 0.8376, 0.5059, 0.6012], ["C", 0.0015, 0.8365, 0.6], ["C", 0.0025, 0.3361, 0.6025], ["Si", 0.1668, 0.6663, 0.5588], ["Si", 0.3336, 0.0002, 0.5588], ["Si", 0.167, 0.167, 0.5585], ["Si", 0.3328, 0.4998, 0.5585], ["Si", 0.4999, 0.8342, 0.5586], ["Si", 0.501, 0.3342, 0.5584], ["Si", 0.6668, 0.6676, 0.5579], ["Si", 0.834, 0.0004, 0.5585], ["Si", 0.6669, 0.1678, 0.5589], ["Si", 0.8343, 0.5008, 0.5588], ["Si", 0.0003, 0.834, 0.5583], ["Si", 0.0004, 0.3339, 0.5592], ["C", 0.1667, 0.5, 0.5444], ["C", 0.3333, 0.8333, 0.5444], ["C", 0.1667, 1.0, 0.5444], ["C", 0.3333, 0.3333, 0.5444], ["C", 0.5, 0.6667, 0.5444], ["C", 0.5, 0.1667, 0.5444], ["C", 0.6667, 0.5, 0.5444], ["C", 0.8333, 0.8333, 0.5444], ["C", 0.6667, 1.0, 0.5444], ["C", 0.8333, 0.3333, 0.5444], ["C", 0.0, 0.6667, 0.5444], ["C", 0.0, 0.1667, 0.5444], ["Si", 0.1667, 0.5, 0.5019], ["Si", 0.3333, 0.8333, 0.5019], ["Si", 0.1667, 1.0, 0.5019], ["Si", 0.3333, 0.3333, 0.5019], ["Si", 0.5, 0.6667, 0.5019], ["Si", 0.5, 0.1667, 0.5019], ["Si", 0.6667, 0.5, 0.5019], ["Si", 0.8333, 0.8333, 0.5019], ["Si", 0.6667, 1.0, 0.5019], ["Si", 0.8333, 0.3333, 0.5019], ["Si", 0.0, 0.6667, 0.5019], ["Si", 0.0, 0.1667, 0.5019], ["C", 0.1667, 0.6667, 0.4877], ["C", 0.3333, 0.0, 0.4877], ["C", 0.1667, 0.1667, 0.4877], ["C", 0.3333, 0.5, 0.4877], ["C", 0.5, 0.8333, 0.4877], ["C", 0.5, 0.3333, 0.4877], ["C", 0.6667, 0.6667, 0.4877], ["C", 0.8333, 0.0, 0.4877], ["C", 0.6667, 0.1667, 0.4877], ["C", 0.8333, 0.5, 0.4877], ["C", 0.0, 0.8333, 0.4877], ["C", 0.0, 0.3333, 0.4877], ["Si", 0.1667, 0.6667, 0.4454], ["Si", 0.3333, 0.0, 0.4454], ["Si", 0.1667, 0.1667, 0.4454], ["Si", 0.3333, 0.5, 0.4454], ["Si", 0.5, 0.8333, 0.4454], ["Si", 0.5, 0.3333, 0.4454], ["Si", 0.6667, 0.6667, 0.4454], ["Si", 0.8333, 0.0, 0.4454], ["Si", 0.6667, 0.1667, 0.4454], ["Si", 0.8333, 0.5, 0.4454], ["Si", 0.0, 0.8333, 0.4454], ["Si", 0.0, 0.3333, 0.4454], ["C", 1.0, 0.5, 0.4314], ["C", 0.1667, 0.8333, 0.4314], ["C", 0.0, 0.0, 0.4314], ["C", 0.1667, 0.3333, 0.4314], ["C", 0.3333, 0.6667, 0.4314], ["C", 0.3333, 0.1667, 0.4314], ["C", 0.5, 0.5, 0.4314], ["C", 0.6667, 0.8333, 0.4314], ["C", 0.5, 1.0, 0.4314], ["C", 0.6667, 0.3333, 0.4314], ["C", 0.8333, 0.6667, 0.4314], ["C", 0.8333, 0.1667, 0.4314], ["Si", 1.0, 0.5, 0.3889], ["Si", 0.1667, 0.8333, 0.3889], ["Si", 0.0, 0.0, 0.3889], ["Si", 0.1667, 0.3333, 0.3889], ["Si", 0.3333, 0.6667, 0.3889], ["Si", 0.3333, 0.1667, 0.3889], ["Si", 0.5, 0.5, 0.3889], ["Si", 0.6667, 0.8333, 0.3889], ["Si", 0.5, 1.0, 0.3889], ["Si", 0.6667, 0.3333, 0.3889], ["Si", 0.8333, 0.6667, 0.3889], ["Si", 0.8333, 0.1667, 0.3889], ["C", 0.1667, 0.6667, 0.3747], ["C", 0.3333, 0.0, 0.3747], ["C", 0.1667, 0.1667, 0.3747], ["C", 0.3333, 0.5, 0.3747], ["C", 0.5, 0.8333, 0.3747], ["C", 0.5, 0.3333, 0.3747], ["C", 0.6667, 0.6667, 0.3747], ["C", 0.8333, 0.0, 0.3747], ["C", 0.6667, 0.1667, 0.3747], ["C", 0.8333, 0.5, 0.3747], ["C", 0.0, 0.8333, 0.3747], ["C", 0.0, 0.3333, 0.3747], ["H", 0.1667, 0.6667, 0.3507], ["H", 0.3333, 0.0, 0.3507], ["H", 0.1667, 0.1667, 0.3507], ["H", 0.3333, 0.5, 0.3507], ["H", 0.5, 0.8333, 0.3507], ["H", 0.5, 0.3333, 0.3507], ["H", 0.6667, 0.6667, 0.3507], ["H", 0.8333, 0.0, 0.3507], ["H", 0.6667, 0.1667, 0.3507], ["H", 0.8333, 0.5, 0.3507], ["H", 0.0, 0.8333, 0.3507], ["H", 0.0, 0.3333, 0.3507], ["Si", 0.0064, 0.5042, 0.9991], ["Si", 0.1672, 0.837, 1.0], ["Si", 0.9941, 0.9948, 0.9986], ["Si", 0.1641, 0.3297, 0.0006], ["Si", 0.3337, 0.6652, 0.0004], ["Si", 0.3325, 0.1696, 0.0018], ["Si", 0.4966, 0.4985, 0.9999], ["Si", 0.6649, 0.8362, 0.9978], ["Si", 0.4995, 0.0006, 0.0007], ["Si", 0.6663, 0.337, 0.0013], ["Si", 0.8345, 0.6667, 0.0004], ["Si", 0.8311, 0.1682, 0.9975], ["C", 0.1683, 0.6696, 0.0144], ["C", 0.3344, 0.0026, 0.0142], ["C", 0.1606, 0.1618, 0.0142], ["C", 0.3309, 0.4968, 0.0145], ["C", 0.501, 0.8342, 0.0139], ["C", 0.5004, 0.3358, 0.0153], ["C", 0.6654, 0.6683, 0.0125], ["C", 0.8309, 0.0014, 0.0126], ["C", 0.6669, 0.1687, 0.0134], ["C", 0.8369, 0.5017, 0.014], ["C", 0.9984, 0.8335, 0.0141], ["C", 0.9983, 0.3329, 0.0131], ["Si", 0.1667, 0.667, 0.0563], ["Si", 0.3336, 0.0002, 0.0566], ["Si", 0.1648, 0.1653, 0.0565], ["Si", 0.3328, 0.4992, 0.0566], ["Si", 0.5006, 0.8335, 0.0563], ["Si", 0.5002, 0.334, 0.057], ["Si", 0.6663, 0.6673, 0.0558], ["Si", 0.8328, 0.0004, 0.0557], ["Si", 0.6671, 0.167, 0.0562], ["Si", 0.8346, 0.5006, 0.0564], ["Si", 0.9997, 0.8335, 0.0564], ["Si", 0.9994, 0.3331, 0.0559], ["C", 0.1667, 0.5, 0.0705], ["C", 0.3333, 0.8333, 0.0705], ["C", 0.1667, 1.0, 0.0705], ["C", 0.3333, 0.3333, 0.0705], ["C", 0.5, 0.6667, 0.0705], ["C", 0.5, 0.1667, 0.0705], ["C", 0.6667, 0.5, 0.0705], ["C", 0.8333, 0.8333, 0.0705], ["C", 0.6667, 1.0, 0.0705], ["C", 0.8333, 0.3333, 0.0705], ["C", 0.0, 0.6667, 0.0705], ["C", 0.0, 0.1667, 0.0705], ["Si", 0.1667, 0.5, 0.113], ["Si", 0.3333, 0.8333, 0.113], ["Si", 0.1667, 1.0, 0.113], ["Si", 0.3333, 0.3333, 0.113], ["Si", 0.5, 0.6667, 0.113], ["Si", 0.5, 0.1667, 0.113], ["Si", 0.6667, 0.5, 0.113], ["Si", 0.8333, 0.8333, 0.113], ["Si", 0.6667, 1.0, 0.113], ["Si", 0.8333, 0.3333, 0.113], ["Si", 0.0, 0.6667, 0.113], ["Si", 0.0, 0.1667, 0.113], ["C", 0.1667, 0.6667, 0.1271], ["C", 0.3333, 0.0, 0.1271], ["C", 0.1667, 0.1667, 0.1271], ["C", 0.3333, 0.5, 0.1271], ["C", 0.5, 0.8333, 0.1271], ["C", 0.5, 0.3333, 0.1271], ["C", 0.6667, 0.6667, 0.1271], ["C", 0.8333, 0.0, 0.1271], ["C", 0.6667, 0.1667, 0.1271], ["C", 0.8333, 0.5, 0.1271], ["C", 0.0, 0.8333, 0.1271], ["C", 0.0, 0.3333, 0.1271], ["Si", 0.1667, 0.6667, 0.1695], ["Si", 0.3333, 0.0, 0.1695], ["Si", 0.1667, 0.1667, 0.1695], ["Si", 0.3333, 0.5, 0.1695], ["Si", 0.5, 0.8333, 0.1695], ["Si", 0.5, 0.3333, 0.1695], ["Si", 0.6667, 0.6667, 0.1695], ["Si", 0.8333, 0.0, 0.1695], ["Si", 0.6667, 0.1667, 0.1695], ["Si", 0.8333, 0.5, 0.1695], ["Si", 0.0, 0.8333, 0.1695], ["Si", 0.0, 0.3333, 0.1695], ["C", 1.0, 0.5, 0.1835], ["C", 0.1667, 0.8333, 0.1835], ["C", 0.0, 0.0, 0.1835], ["C", 0.1667, 0.3333, 0.1835], ["C", 0.3333, 0.6667, 0.1835], ["C", 0.3333, 0.1667, 0.1835], ["C", 0.5, 0.5, 0.1835], ["C", 0.6667, 0.8333, 0.1835], ["C", 0.5, 1.0, 0.1835], ["C", 0.6667, 0.3333, 0.1835], ["C", 0.8333, 0.6667, 0.1835], ["C", 0.8333, 0.1667, 0.1835], ["Si", 1.0, 0.5, 0.226], ["Si", 0.1667, 0.8333, 0.226], ["Si", 0.0, 0.0, 0.226], ["Si", 0.1667, 0.3333, 0.226], ["Si", 0.3333, 0.6667, 0.226], ["Si", 0.3333, 0.1667, 0.226], ["Si", 0.5, 0.5, 0.226], ["Si", 0.6667, 0.8333, 0.226], ["Si", 0.5, 1.0, 0.226], ["Si", 0.6667, 0.3333, 0.226], ["Si", 0.8333, 0.6667, 0.226], ["Si", 0.8333, 0.1667, 0.226], ["C", 0.1667, 0.6667, 0.2401], ["C", 0.3333, 0.0, 0.2401], ["C", 0.1667, 0.1667, 0.2401], ["C", 0.3333, 0.5, 0.2401], ["C", 0.5, 0.8333, 0.2401], ["C", 0.5, 0.3333, 0.2401], ["C", 0.6667, 0.6667, 0.2401], ["C", 0.8333, 0.0, 0.2401], ["C", 0.6667, 0.1667, 0.2401], ["C", 0.8333, 0.5, 0.2401], ["C", 0.0, 0.8333, 0.2401], ["C", 0.0, 0.3333, 0.2401], ["H", 0.1667, 0.6667, 0.2641], ["H", 0.3333, 0.0, 0.2641], ["H", 0.1667, 0.1667, 0.2641], ["H", 0.3333, 0.5, 0.2641], ["H", 0.5, 0.8333, 0.2641], ["H", 0.5, 0.3333, 0.2641], ["H", 0.6667, 0.6667, 0.2641], ["H", 0.8333, 0.0, 0.2641], ["H", 0.6667, 0.1667, 0.2641], ["H", 0.8333, 0.5, 0.2641], ["H", 0.0, 0.8333, 0.2641], ["H", 0.0, 0.3333, 0.2641], ["O", 0.8228, 0.6816, 0.6501], ["O", 0.6236, 0.3332, 0.8607], ["O", 0.1157, 0.6359, 0.892], ["Y", 0.7705, 0.2783, 0.8397], ["Y", 0.1843, 0.3416, 0.8614], ["O", 0.0003, 0.5074, 0.6541], ["O", 0.3491, 0.2325, 0.8581], ["O", 0.4841, 0.4856, 0.9629], ["O", 0.0251, 0.5095, 0.9622], ["O", 0.2945, 0.1717, 0.9123], ["O", 0.0474, 0.121, 0.838], ["O", 0.7556, 0.0602, 0.8418], ["O", 0.5328, 0.3962, 0.9141], ["Ta", 0.1142, 0.617, 0.8519], ["O", 0.1868, 0.2703, 0.7602], ["O", 0.1647, 0.3206, 0.9632], ["O", 0.6014, 0.56, 0.8211], ["O", 0.5324, 0.3474, 0.7654], ["Y", 0.2129, 0.7136, 0.9368], ["Y", 0.5196, 0.2131, 0.6861], ["O", 0.9592, 0.9994, 0.7775], ["Y", 0.1598, 0.4845, 0.6831], ["O", 0.8737, 0.7066, 0.7804], ["O", 0.8252, 0.1525, 0.6519], ["O", 0.9346, 0.6292, 0.8407], ["Ta", 0.7283, 0.4997, 0.9336], ["O", 0.9646, 0.205, 0.8864], ["O", 0.3818, 0.5597, 0.7065], ["Ta", 0.8869, 0.0254, 0.8656], ["O", 0.9306, 0.4557, 0.7552], ["O", 0.3065, 0.8739, 0.7639], ["Ta", 0.8083, 0.6737, 0.8198], ["Ta", 0.3284, 0.3306, 0.938], ["Ta", 0.7236, 0.3463, 0.7615], ["O", 0.6826, 0.4152, 0.7205], ["O", 0.3913, 0.3192, 0.7075], ["O", 0.5578, 0.1158, 0.9032], ["O", 0.516, 0.1108, 0.8191], ["O", 0.8271, 0.8434, 0.8366], ["O", 0.0021, 0.4138, 0.847], ["O", 0.9524, 0.94, 0.8967], ["O", 0.8513, 0.0033, 0.7055], ["O", 0.6719, 0.8498, 0.9598], ["O", 0.1547, 0.8211, 0.6507], ["Ta", 0.5172, 0.4619, 0.7323], ["O", 0.6798, 0.3604, 0.653], ["O", 0.2191, 0.5622, 0.7731], ["O", 0.7444, 0.6748, 0.9137], ["Y", 0.3119, 0.8597, 0.6826], ["O", 0.3032, 0.0355, 0.7015], ["Ta", 0.8279, 0.86, 0.9306], ["Y", 0.0791, 0.6991, 0.7514], ["O", 0.5077, 0.5266, 0.6505], ["O", 0.9604, 0.2443, 0.79], ["O", 0.2603, 0.0814, 0.7984], ["O", 0.6527, 0.6425, 0.7077], ["O", 0.3311, 0.1935, 0.9662], ["O", 0.2353, 0.3972, 0.9097], ["O", 0.3388, 0.6621, 0.9647], ["O", 0.277, 0.5831, 0.8468], ["O", 0.6693, 0.1425, 0.7052], ["Y", 0.41, 0.5913, 0.8083], ["O", 0.2059, 0.6769, 0.7147], ["O", 0.7354, 0.9557, 0.9068], ["O", 0.0148, 0.0076, 0.6514], ["O", 0.3489, 0.1838, 0.6507], ["O", 0.1687, 0.8451, 0.964], ["O", 0.6606, 0.8521, 0.7572], ["Y", 0.9889, 0.3339, 0.9303], ["O", 0.6701, 0.3589, 0.9649], ["O", 0.4699, 0.5617, 0.7613], ["O", 0.0462, 0.3358, 0.7189], ["Ta", 0.131, 0.1497, 0.7955], ["O", 0.5076, 0.9999, 0.9638], ["Y", 0.1765, 0.1338, 0.6828], ["Ta", 0.5808, 0.9781, 0.9267], ["O", 0.8322, 0.6636, 0.9632], ["O", 0.3491, 0.668, 0.6532], ["Ta", 0.3697, 0.9327, 0.8036], ["Ta", 0.7153, 0.0254, 0.6838], ["Y", 0.8409, 0.8402, 0.7381], ["O", 0.2818, 0.3519, 0.8146], ["O", 0.425, 0.8266, 0.9121], ["Ta", 0.4679, 0.229, 0.8886], ["O", 0.6614, 0.84, 0.6519], ["O", 0.9569, 0.7337, 0.7187], ["O", 0.5112, 0.0148, 0.6535], ["O", 0.4799, 0.8374, 0.8015], ["Ta", 0.5286, 0.6691, 0.678], ["Y", 0.7508, 0.0144, 0.7904], ["Y", 0.8538, 0.5663, 0.6827], ["O", 0.7391, 0.4012, 0.8025], ["Ta", 0.0786, 0.3723, 0.7596], ["O", 0.6851, 0.1631, 0.7676], ["Y", 0.4263, 0.742, 0.7442], ["Y", 0.4813, 0.3066, 0.8167], ["O", 0.8282, 0.1724, 0.9602], ["O", 0.1744, 0.3275, 0.6534], ["O", 0.5303, 0.8423, 0.6989], ["O", 0.9679, 0.9692, 0.9616], ["O", 0.2243, 0.8065, 0.8298], ["O", 0.8377, 0.4408, 0.9145]]}, "structure_after_r2scan": {"lattice_angstrom": [[9.228, 5.328, 0.0], [-9.228, 5.328, 0.0], [0.0, 0.0, 44.57]], "sites_fractional": [["Si", 0.9998, 0.5007, 0.6163], ["Si", 0.1636, 0.8315, 0.6148], ["Si", 0.0028, 0.9994, 0.6153], ["Si", 0.1677, 0.3288, 0.6159], ["Si", 0.3349, 0.6657, 0.6151], ["Si", 0.3355, 0.1687, 0.6141], ["Si", 0.5011, 0.5016, 0.6131], ["Si", 0.668, 0.8349, 0.6141], ["Si", 0.5012, 0.003, 0.6161], ["Si", 0.6707, 0.3394, 0.6159], ["Si", 0.8336, 0.6712, 0.6143], ["Si", 0.8327, 0.1643, 0.6154], ["C", 0.1678, 0.665, 0.6015], ["C", 0.3341, 0.9998, 0.6013], ["C", 0.1682, 0.1666, 0.6004], ["C", 0.3323, 0.4987, 0.601], ["C", 0.5003, 0.835, 0.6016], ["C", 0.5032, 0.3359, 0.6008], ["C", 0.6663, 0.6688, 0.6], ["C", 0.8346, 0.9999, 0.6011], ["C", 0.6677, 0.1692, 0.6019], ["C", 0.836, 0.5032, 0.6012], ["C", 0.0003, 0.8339, 0.6001], ["C", 0.0004, 0.3328, 0.6026], ["Si", 0.1666, 0.6659, 0.5588], ["Si", 0.3334, 0.9997, 0.5588], ["Si", 0.1667, 0.1665, 0.5584], ["Si", 0.3325, 0.4994, 0.5585], ["Si", 0.4996, 0.8337, 0.5587], ["Si", 0.5008, 0.3338, 0.5584], ["Si", 0.6668, 0.6673, 0.558], ["Si", 0.8336, 0.9997, 0.5586], ["Si", 0.6666, 0.1672, 0.559], ["Si", 0.8341, 0.5004, 0.5587], ["Si", 0.0001, 0.8335, 0.5583], ["Si", 0.9999, 0.3331, 0.5592], ["C", 0.1667, 0.5, 0.5444], ["C", 0.3333, 0.8333, 0.5444], ["C", 0.1667, 1.0, 0.5444], ["C", 0.3333, 0.3333, 0.5444], ["C", 0.5, 0.6667, 0.5444], ["C", 0.5, 0.1667, 0.5444], ["C", 0.6667, 0.5, 0.5444], ["C", 0.8333, 0.8333, 0.5444], ["C", 0.6667, 1.0, 0.5444], ["C", 0.8333, 0.3333, 0.5444], ["C", 0.0, 0.6667, 0.5444], ["C", 0.0, 0.1667, 0.5444], ["Si", 0.1667, 0.5, 0.5019], ["Si", 0.3333, 0.8333, 0.5019], ["Si", 0.1667, 1.0, 0.5019], ["Si", 0.3333, 0.3333, 0.5019], ["Si", 0.5, 0.6667, 0.5019], ["Si", 0.5, 0.1667, 0.5019], ["Si", 0.6667, 0.5, 0.5019], ["Si", 0.8333, 0.8333, 0.5019], ["Si", 0.6667, 1.0, 0.5019], ["Si", 0.8333, 0.3333, 0.5019], ["Si", 0.0, 0.6667, 0.5019], ["Si", 0.0, 0.1667, 0.5019], ["C", 0.1667, 0.6667, 0.4877], ["C", 0.3333, 0.0, 0.4877], ["C", 0.1667, 0.1667, 0.4877], ["C", 0.3333, 0.5, 0.4877], ["C", 0.5, 0.8333, 0.4877], ["C", 0.5, 0.3333, 0.4877], ["C", 0.6667, 0.6667, 0.4877], ["C", 0.8333, 0.0, 0.4877], ["C", 0.6667, 0.1667, 0.4877], ["C", 0.8333, 0.5, 0.4877], ["C", 0.0, 0.8333, 0.4877], ["C", 0.0, 0.3333, 0.4877], ["Si", 0.1667, 0.6667, 0.4454], ["Si", 0.3333, 0.0, 0.4454], ["Si", 0.1667, 0.1667, 0.4454], ["Si", 0.3333, 0.5, 0.4454], ["Si", 0.5, 0.8333, 0.4454], ["Si", 0.5, 0.3333, 0.4454], ["Si", 0.6667, 0.6667, 0.4454], ["Si", 0.8333, 0.0, 0.4454], ["Si", 0.6667, 0.1667, 0.4454], ["Si", 0.8333, 0.5, 0.4454], ["Si", 0.0, 0.8333, 0.4454], ["Si", 0.0, 0.3333, 0.4454], ["C", 1.0, 0.5, 0.4314], ["C", 0.1667, 0.8333, 0.4314], ["C", 0.0, 0.0, 0.4314], ["C", 0.1667, 0.3333, 0.4314], ["C", 0.3333, 0.6667, 0.4314], ["C", 0.3333, 0.1667, 0.4314], ["C", 0.5, 0.5, 0.4314], ["C", 0.6667, 0.8333, 0.4314], ["C", 0.5, 1.0, 0.4314], ["C", 0.6667, 0.3333, 0.4314], ["C", 0.8333, 0.6667, 0.4314], ["C", 0.8333, 0.1667, 0.4314], ["Si", 1.0, 0.5, 0.3889], ["Si", 0.1667, 0.8333, 0.3889], ["Si", 0.0, 0.0, 0.3889], ["Si", 0.1667, 0.3333, 0.3889], ["Si", 0.3333, 0.6667, 0.3889], ["Si", 0.3333, 0.1667, 0.3889], ["Si", 0.5, 0.5, 0.3889], ["Si", 0.6667, 0.8333, 0.3889], ["Si", 0.5, 1.0, 0.3889], ["Si", 0.6667, 0.3333, 0.3889], ["Si", 0.8333, 0.6667, 0.3889], ["Si", 0.8333, 0.1667, 0.3889], ["C", 0.1667, 0.6667, 0.3747], ["C", 0.3333, 0.0, 0.3747], ["C", 0.1667, 0.1667, 0.3747], ["C", 0.3333, 0.5, 0.3747], ["C", 0.5, 0.8333, 0.3747], ["C", 0.5, 0.3333, 0.3747], ["C", 0.6667, 0.6667, 0.3747], ["C", 0.8333, 0.0, 0.3747], ["C", 0.6667, 0.1667, 0.3747], ["C", 0.8333, 0.5, 0.3747], ["C", 0.0, 0.8333, 0.3747], ["C", 0.0, 0.3333, 0.3747], ["H", 0.1667, 0.6667, 0.3507], ["H", 0.3333, 0.0, 0.3507], ["H", 0.1667, 0.1667, 0.3507], ["H", 0.3333, 0.5, 0.3507], ["H", 0.5, 0.8333, 0.3507], ["H", 0.5, 0.3333, 0.3507], ["H", 0.6667, 0.6667, 0.3507], ["H", 0.8333, 0.0, 0.3507], ["H", 0.6667, 0.1667, 0.3507], ["H", 0.8333, 0.5, 0.3507], ["H", 0.0, 0.8333, 0.3507], ["H", 0.0, 0.3333, 0.3507], ["Si", 0.0052, 0.5019, 0.9989], ["Si", 0.1657, 0.8345, 0.9997], ["Si", 0.9937, 0.9937, 0.999], ["Si", 0.1643, 0.3287, 0.0007], ["Si", 0.3328, 0.6637, 0.0004], ["Si", 0.3312, 0.1667, 0.0022], ["Si", 0.4957, 0.4961, 0.9997], ["Si", 0.6639, 0.8349, 0.9983], ["Si", 0.4986, 0.9985, 0.0005], ["Si", 0.665, 0.3347, 0.0013], ["Si", 0.8337, 0.6665, 0.0], ["Si", 0.8317, 0.1673, 0.9974], ["C", 0.1672, 0.6676, 0.0142], ["C", 0.3334, 0.0002, 0.014], ["C", 0.1604, 0.1608, 0.0143], ["C", 0.3311, 0.496, 0.0143], ["C", 0.4997, 0.8326, 0.0139], ["C", 0.4993, 0.3337, 0.0152], ["C", 0.6644, 0.6666, 0.0122], ["C", 0.8305, 0.0003, 0.0127], ["C", 0.6662, 0.1669, 0.0131], ["C", 0.8359, 0.501, 0.0134], ["C", 0.9979, 0.832, 0.014], ["C", 0.9985, 0.332, 0.013], ["Si", 0.1665, 0.6666, 0.0563], ["Si", 0.3334, 0.9997, 0.0565], ["Si", 0.1646, 0.165, 0.0566], ["Si", 0.3328, 0.499, 0.0565], ["Si", 0.5003, 0.8332, 0.0563], ["Si", 0.4999, 0.3336, 0.0569], ["Si", 0.666, 0.6668, 0.0558], ["Si", 0.8327, 0.0002, 0.0557], ["Si", 0.6668, 0.1665, 0.0561], ["Si", 0.8346, 0.5007, 0.0562], ["Si", 0.9996, 0.833, 0.0563], ["Si", 0.9995, 0.3329, 0.0559], ["C", 0.1667, 0.5, 0.0705], ["C", 0.3333, 0.8333, 0.0705], ["C", 0.1667, 1.0, 0.0705], ["C", 0.3333, 0.3333, 0.0705], ["C", 0.5, 0.6667, 0.0705], ["C", 0.5, 0.1667, 0.0705], ["C", 0.6667, 0.5, 0.0705], ["C", 0.8333, 0.8333, 0.0705], ["C", 0.6667, 1.0, 0.0705], ["C", 0.8333, 0.3333, 0.0705], ["C", 0.0, 0.6667, 0.0705], ["C", 0.0, 0.1667, 0.0705], ["Si", 0.1667, 0.5, 0.113], ["Si", 0.3333, 0.8333, 0.113], ["Si", 0.1667, 1.0, 0.113], ["Si", 0.3333, 0.3333, 0.113], ["Si", 0.5, 0.6667, 0.113], ["Si", 0.5, 0.1667, 0.113], ["Si", 0.6667, 0.5, 0.113], ["Si", 0.8333, 0.8333, 0.113], ["Si", 0.6667, 1.0, 0.113], ["Si", 0.8333, 0.3333, 0.113], ["Si", 0.0, 0.6667, 0.113], ["Si", 0.0, 0.1667, 0.113], ["C", 0.1667, 0.6667, 0.1271], ["C", 0.3333, 0.0, 0.1271], ["C", 0.1667, 0.1667, 0.1271], ["C", 0.3333, 0.5, 0.1271], ["C", 0.5, 0.8333, 0.1271], ["C", 0.5, 0.3333, 0.1271], ["C", 0.6667, 0.6667, 0.1271], ["C", 0.8333, 0.0, 0.1271], ["C", 0.6667, 0.1667, 0.1271], ["C", 0.8333, 0.5, 0.1271], ["C", 0.0, 0.8333, 0.1271], ["C", 0.0, 0.3333, 0.1271], ["Si", 0.1667, 0.6667, 0.1695], ["Si", 0.3333, 0.0, 0.1695], ["Si", 0.1667, 0.1667, 0.1695], ["Si", 0.3333, 0.5, 0.1695], ["Si", 0.5, 0.8333, 0.1695], ["Si", 0.5, 0.3333, 0.1695], ["Si", 0.6667, 0.6667, 0.1695], ["Si", 0.8333, 0.0, 0.1695], ["Si", 0.6667, 0.1667, 0.1695], ["Si", 0.8333, 0.5, 0.1695], ["Si", 0.0, 0.8333, 0.1695], ["Si", 0.0, 0.3333, 0.1695], ["C", 1.0, 0.5, 0.1835], ["C", 0.1667, 0.8333, 0.1835], ["C", 0.0, 0.0, 0.1835], ["C", 0.1667, 0.3333, 0.1835], ["C", 0.3333, 0.6667, 0.1835], ["C", 0.3333, 0.1667, 0.1835], ["C", 0.5, 0.5, 0.1835], ["C", 0.6667, 0.8333, 0.1835], ["C", 0.5, 1.0, 0.1835], ["C", 0.6667, 0.3333, 0.1835], ["C", 0.8333, 0.6667, 0.1835], ["C", 0.8333, 0.1667, 0.1835], ["Si", 1.0, 0.5, 0.226], ["Si", 0.1667, 0.8333, 0.226], ["Si", 0.0, 0.0, 0.226], ["Si", 0.1667, 0.3333, 0.226], ["Si", 0.3333, 0.6667, 0.226], ["Si", 0.3333, 0.1667, 0.226], ["Si", 0.5, 0.5, 0.226], ["Si", 0.6667, 0.8333, 0.226], ["Si", 0.5, 1.0, 0.226], ["Si", 0.6667, 0.3333, 0.226], ["Si", 0.8333, 0.6667, 0.226], ["Si", 0.8333, 0.1667, 0.226], ["C", 0.1667, 0.6667, 0.2401], ["C", 0.3333, 0.0, 0.2401], ["C", 0.1667, 0.1667, 0.2401], ["C", 0.3333, 0.5, 0.2401], ["C", 0.5, 0.8333, 0.2401], ["C", 0.5, 0.3333, 0.2401], ["C", 0.6667, 0.6667, 0.2401], ["C", 0.8333, 0.0, 0.2401], ["C", 0.6667, 0.1667, 0.2401], ["C", 0.8333, 0.5, 0.2401], ["C", 0.0, 0.8333, 0.2401], ["C", 0.0, 0.3333, 0.2401], ["H", 0.1667, 0.6667, 0.2641], ["H", 0.3333, 0.0, 0.2641], ["H", 0.1667, 0.1667, 0.2641], ["H", 0.3333, 0.5, 0.2641], ["H", 0.5, 0.8333, 0.2641], ["H", 0.5, 0.3333, 0.2641], ["H", 0.6667, 0.6667, 0.2641], ["H", 0.8333, 0.0, 0.2641], ["H", 0.6667, 0.1667, 0.2641], ["H", 0.8333, 0.5, 0.2641], ["H", 0.0, 0.8333, 0.2641], ["H", 0.0, 0.3333, 0.2641], ["O", 0.8222, 0.676, 0.6503], ["O", 0.6143, 0.3109, 0.8599], ["O", 0.1076, 0.5847, 0.8945], ["Y", 0.7577, 0.2487, 0.8398], ["Y", 0.1815, 0.3103, 0.8621], ["O", 0.9979, 0.5016, 0.654], ["O", 0.3406, 0.2041, 0.8581], ["O", 0.485, 0.4794, 0.9623], ["O", 0.0232, 0.5052, 0.9619], ["O", 0.2899, 0.1605, 0.9123], ["O", 0.0373, 0.0915, 0.8383], ["O", 0.7464, 0.0313, 0.8426], ["O", 0.5258, 0.3822, 0.9132], ["Ta", 0.1036, 0.581, 0.8538], ["O", 0.1739, 0.2398, 0.7607], ["O", 0.1658, 0.318, 0.9633], ["O", 0.5921, 0.5308, 0.821], ["O", 0.5229, 0.3208, 0.7647], ["Y", 0.21, 0.7069, 0.9366], ["Y", 0.5142, 0.2029, 0.6851], ["O", 0.9474, 0.9729, 0.7779], ["Y", 0.1524, 0.4724, 0.6831], ["O", 0.8675, 0.6815, 0.7823], ["O", 0.8208, 0.145, 0.6523], ["O", 0.9264, 0.5979, 0.8422], ["Ta", 0.7177, 0.4929, 0.9334], ["O", 0.9623, 0.1817, 0.8867], ["O", 0.3737, 0.55, 0.7063], ["Ta", 0.8786, 0.0002, 0.8671], ["O", 0.9181, 0.4243, 0.7539], ["O", 0.2915, 0.8433, 0.7656], ["Ta", 0.7998, 0.6437, 0.8214], ["Ta", 0.3265, 0.3207, 0.9382], ["Ta", 0.7105, 0.3149, 0.7607], ["O", 0.6773, 0.4023, 0.7206], ["O", 0.3868, 0.3092, 0.707], ["O", 0.5548, 0.0992, 0.9031], ["O", 0.5055, 0.0801, 0.8197], ["O", 0.8195, 0.8124, 0.8385], ["O", 0.9898, 0.382, 0.8465], ["O", 0.9472, 0.9168, 0.8981], ["O", 0.8389, 0.9881, 0.706], ["O", 0.6676, 0.8468, 0.9599], ["O", 0.1552, 0.8194, 0.6508], ["Ta", 0.5134, 0.4449, 0.7325], ["O", 0.6764, 0.3537, 0.6527], ["O", 0.2067, 0.5325, 0.7729], ["O", 0.726, 0.6614, 0.9134], ["Y", 0.3055, 0.8476, 0.6831], ["O", 0.3007, 0.0273, 0.7011], ["Ta", 0.8244, 0.8445, 0.9324], ["Y", 0.0637, 0.6709, 0.7521], ["O", 0.5046, 0.5209, 0.6504], ["O", 0.947, 0.2166, 0.7896], ["O", 0.2477, 0.05, 0.7989], ["O", 0.6441, 0.628, 0.7076], ["O", 0.3283, 0.1855, 0.9663], ["O", 0.2321, 0.3826, 0.9095], ["O", 0.3362, 0.6592, 0.9646], ["O", 0.2651, 0.548, 0.8469], ["O", 0.6683, 0.139, 0.7053], ["Y", 0.4025, 0.5629, 0.8086], ["O", 0.1946, 0.661, 0.7148], ["O", 0.7308, 0.9372, 0.9068], ["O", 0.0119, 0.0041, 0.6512], ["O", 0.3455, 0.1787, 0.6505], ["O", 0.1645, 0.8377, 0.9637], ["O", 0.6501, 0.8268, 0.7578], ["Y", 0.9948, 0.3329, 0.9299], ["O", 0.6677, 0.3551, 0.9648], ["O", 0.4605, 0.5396, 0.7615], ["O", 0.0486, 0.3142, 0.7181], ["Ta", 0.1206, 0.1206, 0.7962], ["O", 0.5036, 0.9922, 0.9634], ["Y", 0.1728, 0.127, 0.6824], ["Ta", 0.5775, 0.9611, 0.9273], ["O", 0.829, 0.6679, 0.9622], ["O", 0.3445, 0.6614, 0.6533], ["Ta", 0.3568, 0.9011, 0.8052], ["Ta", 0.7085, 0.0168, 0.6839], ["Y", 0.8325, 0.8234, 0.7378], ["O", 0.2735, 0.3219, 0.8144], ["O", 0.4222, 0.8128, 0.9117], ["Ta", 0.4632, 0.2106, 0.8891], ["O", 0.6563, 0.8333, 0.6522], ["O", 0.9469, 0.7141, 0.7197], ["O", 0.5064, 0.007, 0.6538], ["O", 0.4676, 0.8069, 0.8019], ["Ta", 0.5212, 0.6599, 0.6781], ["Y", 0.7394, 0.9877, 0.7911], ["Y", 0.8477, 0.5545, 0.682], ["O", 0.7286, 0.3699, 0.8017], ["Ta", 0.0677, 0.3441, 0.7592], ["O", 0.6676, 0.1303, 0.7674], ["Y", 0.4147, 0.7205, 0.7449], ["Y", 0.4719, 0.2773, 0.8164], ["O", 0.8335, 0.1733, 0.9601], ["O", 0.1723, 0.3227, 0.6529], ["O", 0.5238, 0.8337, 0.6996], ["O", 0.9669, 0.968, 0.962], ["O", 0.2158, 0.7729, 0.8319], ["O", 0.8262, 0.4374, 0.9134]]}, "definitions": "The barrier for holes is the channel's valence edge less the insulator's, and that for electrons is the insulator's conduction edge less the channel's. By our own rule, the glass's valence edge passes over one filled level for every 20 anions, which in oxides usually puts it 0.2 to 0.7 eV under the highest, and with nitrogen can put it further. Its conduction edge passes over up to as many empty levels that are spread over fewer than ten atoms.", "run_times": ["r²SCAN and HSE06 on the channel's crystal (8 atoms): 8 s on 16 vCPUs (Intel Xeon).", "melt, quench and vibrations of the glass with PET-MAD, 6 runs (96 atoms): 1,339 to 1,531 s each on 4 vCPUs (AMD EPYC).", "r²SCAN relaxation of the glass in the DFT code, 6 runs (96 atoms): 94 to 526 s each on 16 vCPUs (AMD EPYC, Intel Xeon).", "levels of the glass in the DFT code, once with HSE06 and twice with dielectric-dependent PBE0, 6 runs (96 atoms): 187 to 313 s each on 16 vCPUs (AMD EPYC, Intel Xeon).", "melt and quench of the insulator on the channel with PET-MAD, 10 runs (270 atoms): 645 to 1,367 s each on 16 vCPUs (AMD EPYC, Intel Xeon).", "r²SCAN relaxation of the stack in the DFT code, 10 runs (366 atoms): 173 to 616 s each on 16 vCPUs (AMD EPYC, Intel Xeon)."]}